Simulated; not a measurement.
{"formula": "CaCo2P2", "space_group": "I4/mmm", "property": "orbital make-up of the electronic states", "method": {"name": "r²SCAN, with Löwdin's projections of the states", "program": "our DFT code", "known_error": "In our tests on 61 crystals, our DFT code and VASP agreed within 0.05 eV on a centre and 1 point on a share nine times in ten, but another choice of orbitals often changes a share by 10 to 60% of itself, and typically moves a centre by 0.1 eV, or by 0.3 for an early metal's d and 0.7 for a metal's p."}, "notes": ["Our DFT code projects the states on free atoms' orbitals, made orthogonal by Löwdin's method, and our own script averages over energy, so counts and shares are approximate.", "A shell's centre is the mean energy of the middle 80% of its filled states, over all its element's atoms, and its marks are the means around their 10% and 90% points. Its count includes its share of the bonds, so a formally empty shell has one too.", "Energies are from the Fermi level, and states are counted down to −12 eV, or −17 for P 3p. A shell may have gaps between its marks, so its centre is a mean and needn't be a level. Weight in a distant band can pull a mark far out, and the centre too.", "Densities of states are of both spins, and are converged to about 5%, except beside narrow peaks and in dips. Those at the Fermi level are averaged over about 0.1 eV, so beside a steep edge they take in its tail.", "The rest of the states lies in shells that aren't named, such as most elements' outer s, or in no orbital, as between the atoms. Most metals' empty p shells aren't projected on, so their neighbours' counts and shares take in part of that weight.", "The empty d shell of Ca is projected on for the shares, and not for the counts.", "The d shell of Ca is wide enough to take in part of the neighbours' states, so its weight at the Fermi level can be too high.", "The remaining notes are on the crystal's structure and ground state.", "r²SCAN can give a metal moments that are too large, or that the real one lacks, and can choose the wrong order."], "structure": {"cell": {"a": 3.84, "c": 9.528}, "sites": [["Ca", "2a", 0, 0, 0], ["Co", "4d", 0, 0.5, 0.25], ["P", "4e", 0, 0, 0.366]], "relaxed_in": "r²SCAN", "starting_structure": "a calculated one from the Materials Project"}, "values": {"filled_shells": {"Co 3d": {"electrons_per_atom": 8.0, "centre_eV": -2.25, "lower_mark_eV": -4.7, "upper_mark_eV": -0.7}, "P 3p": {"electrons_per_atom": 3.9, "centre_eV": -4.84, "lower_mark_eV": -6.8, "upper_mark_eV": -2.0}}, "states_at_the_fermi_level_per_eV_per_atom": 0.44, "mean_states_per_eV_per_atom_in_ranges_from_the_fermi_level": {"−1.5 to 0 eV": 0.83, "−0.3 to 0 eV": 0.45, "0 to 0.3 eV": 0.4, "0 to 1.5 eV": 0.48}, "shares_at_the_fermi_level_percent": {"Co 3d": 55, "P 3p": 21, "Ca 3d": 12, "the rest": 12}, "states_at_the_fermi_level_per_eV_per_atom_of_its_element": {"Ca 3d": 0.27, "Co 3d": 0.6, "P 3p": 0.23}}, "ground_state": {"method": "r²SCAN", "program": "our DFT code", "energy_above_hull_meV_per_atom": 0, "magnetic_order": "ferromagnetic"}, "notes_on_the_results": {"notes": ["Within 1.5 eV of the Fermi level the density of states, per eV and atom and averaged over about 0.1 eV, is highest (1.53) at the lower end of that range. Within 1.5 eV of the Fermi level it is lowest (0.28) at +0.60 eV."]}, "run_times": {"this_property": ["Our DFT code, r²SCAN single point with density of states, 2 runs (5 atoms, 10×10×10 k-mesh, 18×18×18 k-mesh for the density of states, spin-polarised): 29 to 30 s each on 16 vCPUs (AMD EPYC).", "Of these, the runs added for the analysis of the shells used 8.0 vCPU-minutes.", "Of these, the runs added for the analysis of the Fermi level used 7.7 vCPU-minutes."]}}